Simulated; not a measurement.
{"material": "P-6m2 MoP(10-11) on P6/mmm YGa₂(10-11)", "family": "joints between two conductors", "design": {"substrate": "YGa2", "film": "MoP", "fit": 1}, "method": "One abrupt interface between two stoichiometric slabs in vacuum, at 0 K, with the film strained to the substrate. Indices are on the axes of each space group's standard setting. Each crystal was relaxed beforehand in r²SCAN+rVV10 in VASP. The learned potential PET-MAD ranked its faces and endings, and with D3 chose the arrangement, and but for magnetic metals and some other magnets set the film's thinning and inner displacements and each slab's far face, which DFT holds as they are. r²SCAN+rVV10 in our DFT code (PAW, 480 eV, dipole correction) relaxed up to 6 Å on each side of the interface, and the same atoms of each slab alone, for up to three pairs of endings. The values are those of the pair with the highest work of separation less the cost of its two cuts, which is the potential's less what the bare slabs gain in DFT.", "check_against_measurements": {"summary": "The works were compared with published values for 30 pairs. The 6 pairs of solid elements, whose values rest on estimated surface energies, were 0.27 J/m² off (root mean square), but the 24 of a metal on a carbide, nitride or boride, mostly measured as liquid drops and then raised by 28% (the median by which the solid metals' calculated surface energies exceed their liquids' measured surface tensions), were 1.3 J/m² too high on average, and their differences hardly beat predicting none (1.15 against 1.26 J/m²). The work functions of 41 faces, nearly all of elements, were 0.31 eV off, and 0.11 eV too low on average. Works between other compounds, and the distance, are unchecked. About a fifth of the library was added after this comparison: most of its magnets, ordered alloys and semimetals, every crystal of over 24 atoms, and those with Pr, Nd or a noble gas.", "properties": {"work of separation": {"bar": "missed, with an error in a change of 1.18 J/m², against a bar of 0.45 and 1.44 for predicting no change", "least_change_taken_as_resolved": "1.45 J/m²"}, "contact potential": {"bar": "missed, with an error in a change of 0.41 eV, against a bar of 0.30 and 0.82 for predicting no change", "least_change_taken_as_resolved": "0.45 eV"}}}, "warnings": ["Nothing tests how far the two crystals would react in time, or whether this interface could be grown. Other faces, endings or oxygen contents can give very different values."], "substrate": {"formula": "YGa2", "space_group": "P6/mmm", "lattice_lengths_A": [4.164, 4.164, 4.111], "face": "(10-11)", "cells_in_the_ending": 1, "outer_planes_before_relaxing": "Ga, Y at 0.5 Å, Ga at 0.9 Å, Ga at 2.7 Å", "on_the_relaxed_bare_face": "each element's outermost atom lies at a depth of 0.0 Å for Ga and 0.4 Å for Y", "bare_work_function_eV": 4.16}, "film": {"formula": "MoP", "space_group": "P-6m2", "lattice_lengths_A": [3.229, 3.229, 3.18], "face": "(10-11)", "cells_in_the_ending": 1, "outer_planes_before_relaxing": "Mo, P at 0.4 Å, Mo at 2.1 Å, P at 2.5 Å", "on_the_relaxed_bare_face": "each element's outermost atom lies at a depth of 0.0 Å for P and 0.1 Å for Mo", "note": "The lattice lengths are the unstrained crystal's, and the bare levels the strained film's.", "bare_work_function_eV": 4.67}, "fit": "7 cells of MoP(10-11) on 4 of YGa₂(10-11), with [10-1-2] along [1-10-1], in 91.1 Å² and 144 atoms; the film is strained by −1.9% and −3.0% in the plane and +1.6% along its normal", "values": {"work_of_separation_J_per_m2": 2.68, "shortest_distance_across_A": 2.54, "contact_potential_eV": 0.51}, "standard_errors": {}, "definitions": {"work_of_separation_J_per_m2": "The energy to part the interface into two relaxed slabs, with the film still strained.", "shortest_distance_across_A": "The shortest distance between an atom of the substrate and one of the film.", "contact_potential_eV": "The film's work function less the substrate's, on the bare faces that join."}, "search": ["the learned potential PET-MAD, with D3's dispersion, relaxed 32 placings, and has a work of separation of 2.76 J/m² for this one", "YGa₂ ends, before relaxing and in one cell of its face, in Ga, Y at 0.5 Å, Ga at 0.9 Å, Ga at 2.7 Å", "MoP ends, before relaxing and in one cell of its face, in Mo, P at 0.4 Å, Mo at 2.1 Å, P at 2.5 Å"], "other_endings": [], "bonding": "shortest distance across 2.54 Å (Mo–Ga, the film's atom first); contacts within 1.17 times their covalent radii and 0.7 Å of both atoms' shortest: Mo–Ga 13.2 per nm² at 2.54–3.20 Å, P–Ga 4.4 per nm² at 2.56–2.64 Å, P–Y 5.5 per nm² at 2.80–3.29 Å, Mo–Y 6.6 per nm² at 2.91–3.44 Å", "structure": {"cell_A": [[6.246, 5.468, 0.0], [-4.164, 10.936, 0.0], [0.0, 0.0, 38.4]], "symbols": "Ga Y Ga Ga Y Ga Ga Y Ga Ga Y Ga Ga Y Ga Ga Y Ga Ga Y Ga Ga Y Ga Ga Y Ga Ga Y Ga Ga Y Ga Ga Y Ga Ga Y Ga Ga Y Ga Ga Y Ga Ga Y Ga Ga Y Ga Ga Y Ga Ga Y Ga Ga Y Ga P Mo P Mo P Mo P Mo P Mo P Mo P Mo P Mo P Mo P Mo P Mo P Mo P Mo P Mo P Mo P Mo P Mo P Mo P Mo P Mo P Mo P Mo P Mo P Mo P Mo P Mo P Mo P Mo P Mo P Mo P Mo P Mo P Mo P Mo P Mo P Mo P Mo P Mo P Mo P Mo P Mo P Mo", "substrate_atoms": 60, "positions_from_the_learned_potential_A": [[-0.01, 8.81, 6.94], [2.07, 6.79, 7.34], [2.07, 9.95, 7.59], [-0.0, 6.06, 9.53], [-0.0, 9.28, 10.03], [2.08, 6.91, 10.45], [2.08, 8.52, 12.24], [0.0, 6.18, 12.69], [0.0, 9.31, 13.15], [-0.01, 10.9, 14.9], [2.02, 8.56, 15.46], [-0.0, 6.21, 15.8], [-0.05, 7.63, 17.75], [4.11, 10.83, 18.04], [1.84, 9.0, 18.44], [2.07, 14.28, 6.94], [-2.09, 6.79, 7.34], [-2.09, 9.95, 7.59], [2.08, 11.53, 9.53], [2.08, 14.74, 10.03], [-2.09, 6.91, 10.45], [-2.08, 8.52, 12.24], [2.08, 11.65, 12.69], [2.08, 14.78, 13.15], [6.24, 5.48, 14.94], [-2.07, 8.56, 15.38], [2.06, 11.75, 15.79], [2.03, 13.32, 17.62], [-0.16, 10.97, 17.91], [-2.09, 8.65, 18.35], [2.07, 3.34, 6.94], [-0.01, 12.26, 7.34], [4.15, 4.48, 7.59], [-2.09, 11.53, 9.53], [2.08, 3.81, 10.03], [-0.0, 12.38, 10.45], [-0.0, 13.99, 12.24], [-2.08, 11.65, 12.69], [2.08, 3.84, 13.15], [2.13, 5.42, 14.98], [0.07, 14.12, 15.44], [-2.04, 11.89, 15.72], [2.3, 2.49, 17.7], [-3.89, 11.03, 17.92], [0.25, 14.62, 18.72], [4.15, 8.81, 6.94], [-0.01, 1.32, 7.34], [-0.01, 4.48, 7.59], [4.16, 6.06, 9.53], [4.16, 9.28, 10.03], [-0.0, 1.44, 10.45], [-0.0, 3.05, 12.24], [4.16, 6.18, 12.69], [4.16, 9.31, 13.15], [4.14, 10.84, 14.98], [-0.01, 3.1, 15.47], [4.16, 6.42, 15.9], [4.26, 7.72, 18.18], [2.2, 5.64, 18.17], [0.19, 3.47, 18.38], [-0.27, 13.97, 31.46], [1.53, 15.53, 30.92], [4.16, 5.33, 29.27], [-0.32, 13.91, 28.91], [2.36, 3.76, 27.15], [4.14, 5.32, 26.79], [0.57, 14.69, 25.01], [2.36, 3.73, 24.69], [5.0, 6.07, 22.89], [0.53, 14.66, 22.54], [3.08, 4.5, 20.74], [0.74, 4.55, 20.65], [-2.36, 10.06, 31.46], [-0.55, 11.63, 30.92], [-2.09, 12.36, 29.27], [-2.4, 10.01, 28.91], [-3.89, 10.79, 27.15], [-2.1, 12.35, 26.79], [-1.51, 10.79, 25.0], [-3.9, 10.78, 24.67], [-1.23, 13.1, 22.86], [-1.53, 10.76, 22.52], [-3.11, 11.5, 20.62], [4.9, 6.02, 20.5], [1.81, 11.63, 31.46], [-2.64, 7.72, 30.92], [2.07, 13.93, 29.27], [1.76, 11.57, 28.91], [0.28, 12.36, 27.15], [2.06, 13.91, 26.79], [2.65, 12.35, 25.01], [0.27, 12.34, 24.68], [-3.32, 9.2, 22.9], [2.65, 12.33, 22.57], [1.06, 13.0, 20.61], [-1.34, 13.07, 20.44], [-0.27, 7.72, 31.46], [1.53, 9.28, 30.92], [-0.01, 10.02, 29.27], [-0.32, 7.66, 28.91], [-1.8, 8.45, 27.15], [-0.02, 10.0, 26.79], [0.57, 8.45, 25.02], [-1.81, 8.45, 24.69], [0.86, 10.77, 22.92], [0.58, 8.43, 22.57], [-0.96, 9.25, 20.59], [-3.41, 9.14, 20.55], [3.89, 9.28, 31.46], [-0.55, 5.38, 30.92], [-2.09, 6.12, 29.27], [3.84, 9.22, 28.91], [2.36, 10.01, 27.15], [-2.1, 6.1, 26.79], [-1.52, 4.53, 25.04], [2.35, 10.01, 24.71], [-1.22, 6.88, 22.92], [-1.53, 4.53, 22.61], [3.28, 10.75, 20.7], [0.93, 10.65, 20.58], [1.81, 5.38, 31.46], [3.61, 6.94, 30.92], [2.07, 7.68, 29.27], [1.76, 5.32, 28.91], [0.28, 6.11, 27.15], [2.06, 7.66, 26.79], [2.65, 6.09, 25.03], [0.27, 6.1, 24.71], [2.93, 8.43, 22.96], [2.62, 6.08, 22.61], [1.13, 6.88, 20.63], [-1.24, 6.89, 20.56], [-0.27, 1.47, 31.46], [1.53, 3.03, 30.92], [-0.01, 3.77, 29.27], [-0.32, 1.41, 28.91], [4.44, 7.67, 27.15], [-0.02, 3.75, 26.79], [0.57, 2.18, 25.02], [4.44, 7.65, 24.7], [0.84, 4.51, 22.98], [0.55, 2.15, 22.56], [-0.93, 2.92, 20.7], [2.96, 8.36, 20.61]], "relaxed_positions_A": [[-0.01, 8.81, 6.94], [2.07, 6.79, 7.34], [2.07, 9.95, 7.59], [-0.0, 6.06, 9.53], [-0.0, 9.28, 10.03], [2.08, 6.91, 10.45], [2.08, 8.52, 12.24], [0.0, 6.18, 12.69], [0.0, 9.31, 13.15], [0.01, 10.93, 14.88], [2.05, 8.54, 15.46], [-0.0, 6.17, 15.85], [-0.04, 7.69, 17.7], [4.12, 10.84, 18.06], [1.85, 9.01, 18.48], [2.07, 14.28, 6.94], [-2.09, 6.79, 7.34], [-2.09, 9.95, 7.59], [2.08, 11.53, 9.53], [2.08, 14.74, 10.03], [-2.09, 6.91, 10.45], [-2.08, 8.52, 12.24], [2.08, 11.65, 12.69], [2.08, 14.78, 13.15], [6.24, 5.51, 14.92], [-2.04, 8.57, 15.39], [2.06, 11.62, 15.89], [2.05, 13.5, 17.41], [-0.17, 10.98, 17.97], [-2.1, 8.55, 18.43], [2.07, 3.34, 6.94], [-0.01, 12.26, 7.34], [4.15, 4.48, 7.59], [-2.09, 11.53, 9.53], [2.08, 3.81, 10.03], [-0.0, 12.38, 10.45], [0.0, 13.99, 12.24], [-2.08, 11.65, 12.69], [2.08, 3.84, 13.15], [2.12, 5.47, 14.94], [0.02, 14.1, 15.42], [-2.04, 11.81, 15.79], [2.29, 2.49, 17.73], [-3.89, 11.03, 17.97], [0.26, 14.57, 18.75], [4.15, 8.81, 6.94], [-0.01, 1.32, 7.34], [-0.01, 4.48, 7.59], [4.16, 6.06, 9.53], [4.16, 9.28, 10.03], [-0.0, 1.44, 10.45], [0.0, 3.05, 12.24], [4.16, 6.18, 12.69], [4.16, 9.31, 13.15], [4.16, 10.91, 14.91], [-0.01, 3.1, 15.47], [4.16, 6.35, 15.94], [4.22, 7.73, 18.15], [2.14, 5.65, 18.21], [0.15, 3.44, 18.4], [-0.33, 13.91, 31.53], [1.47, 15.47, 30.99], [4.1, 5.27, 29.34], [-0.37, 13.85, 28.98], [2.31, 3.7, 27.22], [4.09, 5.25, 26.86], [0.54, 14.65, 25.06], [2.32, 3.68, 24.75], [4.99, 6.04, 22.95], [0.55, 14.63, 22.57], [3.1, 4.48, 20.77], [0.75, 4.53, 20.68], [-2.41, 10.0, 31.53], [-0.61, 11.56, 30.99], [-2.14, 12.3, 29.34], [-2.46, 9.94, 28.98], [-3.94, 10.73, 27.22], [-2.16, 12.28, 26.86], [-1.54, 10.75, 25.06], [-3.93, 10.73, 24.74], [-1.23, 13.09, 22.93], [-1.52, 10.75, 22.56], [-3.09, 11.5, 20.68], [4.91, 6.01, 20.52], [1.75, 11.56, 31.53], [-2.69, 7.66, 30.99], [2.02, 13.86, 29.34], [1.71, 11.5, 28.98], [0.22, 12.29, 27.22], [2.01, 13.85, 26.86], [2.63, 12.31, 25.06], [0.24, 12.3, 24.74], [-3.31, 9.19, 22.95], [2.66, 12.31, 22.6], [1.1, 12.99, 20.62], [-1.28, 13.05, 20.48], [-0.33, 7.66, 31.53], [1.47, 9.22, 30.99], [-0.06, 9.96, 29.34], [-0.37, 7.6, 28.98], [-1.86, 8.39, 27.22], [-0.08, 9.94, 26.86], [0.54, 8.4, 25.07], [-1.84, 8.4, 24.74], [0.86, 10.76, 22.98], [0.58, 8.41, 22.61], [-0.94, 9.23, 20.64], [-3.39, 9.13, 20.57], [3.84, 9.22, 31.53], [-0.61, 5.31, 30.99], [-2.14, 6.05, 29.34], [3.79, 9.16, 28.98], [2.31, 9.95, 27.22], [-2.16, 6.04, 26.86], [-1.55, 4.49, 25.09], [2.32, 9.96, 24.77], [-1.21, 6.87, 22.97], [-1.52, 4.5, 22.65], [3.32, 10.73, 20.74], [0.94, 10.64, 20.63], [1.75, 5.31, 31.53], [3.55, 6.88, 30.99], [2.02, 7.61, 29.34], [1.71, 5.26, 28.98], [0.22, 6.04, 27.22], [2.01, 7.6, 26.86], [2.62, 6.04, 25.09], [0.24, 6.05, 24.77], [2.93, 8.41, 23.02], [2.6, 6.06, 22.65], [1.17, 6.85, 20.67], [-1.2, 6.86, 20.57], [-0.33, 1.41, 31.53], [1.47, 2.97, 30.99], [-0.06, 3.71, 29.34], [-0.37, 1.35, 28.98], [4.39, 7.6, 27.22], [-0.08, 3.69, 26.86], [0.54, 2.14, 25.08], [4.41, 7.6, 24.75], [0.84, 4.48, 23.03], [0.55, 2.13, 22.6], [-0.91, 2.89, 20.75], [2.99, 8.33, 20.65]], "largest_force_eV_per_A": 0.076}, "run_times": ["structure search with the learned potential PET-MAD and D3 (144 atoms): 230 s on 16 vCPUs (AMD EPYC).", "r²SCAN+rVV10 relaxation of a slab in our DFT code, 3 runs (60 to 144 atoms): 73 to 203 s each on 16 vCPUs (AMD EPYC).", "r²SCAN+rVV10 single point of a slab in our DFT code, 3 runs (60 to 144 atoms): 63 to 273 s each on 16 vCPUs (AMD EPYC)."]}